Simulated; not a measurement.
{"formula": "Ba2Eu2Cu2Ti2O11", "space_group": "P4/mmm", "property": "electric field gradients and quadrupole couplings", "method": {"name": "r²SCAN+U (U = 3 eV on Cu and 1.4 eV on Ti)", "program": "dft", "known_error": "In our tests on 74 crystals, none a known magnet or with a U, 83 quadrupole couplings lay typically 10% from the measured ones, but small ones can be far off, and in four salts with nearly degenerate d orbitals Fe's Mössbauer splittings were mostly 1.6 to 3 times too large."}, "notes": ["The gradients are for atoms at rest. Vzz is the tensor's principal value of largest size. A coupling is the size of eQVzz/h, for the isotope's tabulated quadrupole moment Q (Stone, IAEA, INDC(NDS)-0833, 2021). A site's number counts its element's sites in the structure's order.", "Spin–orbit coupling is left out, which can move the gradients at and beside Eu. In our tests it moved some heavy elements' by next to nothing, and Bi's in Bi₂Se₃ by over half.", "The gradients are those of the magnetic state, whose order, uneven filling of the orbitals or slight distortion can give a site a gradient or an asymmetry that the structure's symmetry forbids. Where it makes a site's atoms differ, the largest is given. An NQR line leaves out the hyperfine field of that order, which would split it.", "The remaining notes are on the crystal's structure and ground state.", "r²SCAN can make the volume of a compound of divalent Eu 5% too small. It also binds trivalent Eu too weakly, by about 0.6 eV for each Eu atom beyond its usual error, in our test against measurement.", "r²SCAN+U can choose the wrong magnetic order, or give one to a crystal that really has none."], "caution": "Some of these results are doubtful; see the notes after them.", "structure": {"cell": {"a": 3.901, "c": 15.701}, "sites": [["Ba", "2g", 0, 0, 0.2658], ["Eu", "1a", 0, 0, 0], ["Eu", "1b", 0, 0, 0.5], ["Cu", "2h", 0.5, 0.5, 0.3929], ["Ti", "2h", 0.5, 0.5, 0.1254], ["O", "1c", 0.5, 0.5, 0], ["O", "2h", 0.5, 0.5, 0.2444], ["O", "4i", 0, 0.5, 0.1139], ["O", "4i", 0, 0.5, 0.4063]], "relaxed_in": "r²SCAN+U (U = 3 eV on Cu and 1.4 eV on Ti)", "starting_structure": "a calculated one from the Materials Project"}, "values": {"sites": {"Ba": {"Vzz_1e21_V_per_m2": 5.59, "asymmetry": 0.0, "isotope": "137Ba", "quadrupole_coupling_size_MHz": 31.9, "highest_NQR_line_MHz": 16.0}, "Eu1": {"Vzz_1e21_V_per_m2": null}, "Eu2": {"Vzz_1e21_V_per_m2": null}, "Cu": {"Vzz_1e21_V_per_m2": -12.1, "asymmetry": 0.02, "Vzz_axis": "along c", "isotope": "63Cu", "quadrupole_coupling_size_MHz": 64.2, "highest_NQR_line_MHz": 32.1}, "Ti": {"Vzz_1e21_V_per_m2": -3.88, "asymmetry": 0.0, "isotope": "49Ti", "quadrupole_coupling_size_MHz": 23.2, "highest_NQR_line_MHz": 4.96}, "O1": {"Vzz_1e21_V_per_m2": 0.67, "asymmetry": 0.0, "isotope": "17O", "quadrupole_coupling_size_MHz": 0.417, "highest_NQR_line_MHz": 0.125}, "O2": {"Vzz_1e21_V_per_m2": 0.7, "asymmetry": 0.02, "isotope": "17O", "quadrupole_coupling_size_MHz": 0.435, "highest_NQR_line_MHz": 0.131}, "O3": {"Vzz_1e21_V_per_m2": -1.57, "asymmetry": 0.17, "isotope": "17O", "quadrupole_coupling_size_MHz": 0.971, "highest_NQR_line_MHz": 0.289}, "O4": {"Vzz_1e21_V_per_m2": 10.1, "asymmetry": 0.17, "isotope": "17O", "quadrupole_coupling_size_MHz": 6.23, "highest_NQR_line_MHz": 1.86}}}, "ground_state": {"method": "r²SCAN+U", "program": "dft", "energy_above_hull_meV_per_atom": 8, "magnetic_order": "antiferromagnetic"}, "notes_on_the_results": {"notes": ["In 10²¹ V/m², Vzz comes out as −0.29 (asymmetry 0.00) at Eu1 and −5.61 (asymmetry 0.00) at Eu2. That isn't given as a value, since the f shell isn't half full, and this calculation can't be relied on for which of its orbitals are filled.", "By Löwdin's projections, Cu's d orbitals hold 9.32 electrons, and dxy + dx²−y² − (dxz + dyz)/2 − dz² is −0.56, with z along the axis of Vzz. These counts move charge from anions to cations, so they compare only between sites with like neighbours, and to about 0.03 electron. A positive imbalance makes Vzz more positive, but uneven p orbitals, which aren't counted, often outweigh it.", "At Ba, Ti, O1, O2, O3 and O4, a coarser mesh of k-points may change the gradient by up to a quarter, or by 0.04 × 10²¹ V/m² where it is small.", "The remaining notes are on the crystal's structure and ground state.", "Its Eu has a moment of about 6 μB, which marks it as trivalent, or nearly so. The real trivalent ion has no moment in its ground state, since its orbital moment, which is left out here, cancels its spin. r²SCAN+U also puts its one empty majority-spin 4f level at or just above the Fermi level, which closes any real gap or makes it far too narrow.", "The electrons with a U may settle in several states, and this is the lowest that a search found in this cell.", "r²SCAN puts europium's filled 4f states too high, which often closes a gap. In that functional the crystal's electrons nearly fill whole bands, so the real one may well be a semiconductor."]}, "run_times": {"this_property": ["r²SCAN+U single point with electric field gradients, 2 runs (38 atoms, spin-polarised): 6.8 min (200 k-points) and 7.3 min (128 k-points) on 16 vCPUs (AMD EPYC).", "r²SCAN+U single point (38 atoms, 196 k-points, spin-polarised): 23 min on 32 vCPUs (AMD EPYC).", "Together these used 16 vCPU-hours."]}}